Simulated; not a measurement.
{"series": "The Ir–Mo system: Hall coefficients", "what_changes": "the structure, and the share of Mo where the formulas differ", "about": "These values are gathered from the members' own records, and the series may have further members that aren't given here. A pair of members is compared in the methods that have both. The methods disagree on it if two put it in opposite orders, each by more than any stated margin, and it's otherwise too close to tell if one is within that margin. Signs are counted likewise. A percentage is null where the mean size is within the margin. Agreement between methods doesn't show that they're right.", "quantities": [{"quantity": "the mean weak-field Hall coefficient at 295 K, for equal mean free paths, in 1e-10 m³/C", "methods_and_checks": ["Plane-wave PAW DFT, on perfect crystals at zero pressure, some of which may really be disordered, or stable only at another pressure or temperature. The main method is r²SCAN. Every method takes the main one's 0 K lattice. The transport is semiclassical, and the scattering isn't calculated: all states are assumed to have equal paths. The mean is a third of the Hall tensor's trace, and is negative for electrons. Our Hall coefficients missed their lab check, which was fixed beforehand for equal paths. In 15 nonmagnetic compounds at room temperature, two of them silicides and none an aluminide, the main method's differed from the measured ones by a median 59%, with one sign wrong, and 5 of 14 elements' signs were wrong too. For equal times the compounds' differed by 57%, with no sign wrong. With the phonons' own scattering they differed by 39%, with no sign wrong, in the 14 that gave a value. Most of the measurements are of films or were read off figures, and three doubtful ones were left out. Other studies of three of our worst misses, which we looked for only afterwards, differ from those used by up to tenfold and lie nearer to ours, so these figures may overstate our errors up to twofold."], "members": [{"member": "MoIr3 (P6_3/mmc)", "note": "In HSE06 the program warned of a possible lower state, with a gap or unpaired spins, though true metals can get that warning too. None was searched for. For a field along at least one axis, the Hall coefficient's sign depends on the scattering. In r²SCAN its bands' parts of the mean Hall coefficient for equal paths nearly cancel, so unequal scattering could change even its sign.", "r²SCAN": 0.451, "PBEsol": 0.464, "LAK": 0.354, "HSE06": 0.374, "r²SCAN with spin–orbit coupling": 0.365}, {"member": "MoIr (Pmma)", "note": "In HSE06 the program warned of a possible lower state, with a gap or unpaired spins, though true metals can get that warning too. None was searched for.", "r²SCAN": 1.39, "PBEsol": 1.4, "LAK": 1.37, "HSE06": 1.39, "r²SCAN with spin–orbit coupling": 1.32}, {"member": "Mo3Ir (Pm-3n)", "note": "In HSE06 the program warned of a possible lower state, with a gap or unpaired spins, though true metals can get that warning too. None was searched for. Its lattice has imaginary harmonic phonons at 295 K in r²SCAN, of up to 6.4i meV. Whether the real crystal keeps this structure wasn't calculated. In r²SCAN the program warned that its phonons hadn't converged with their meshes. The mean Hall coefficient's sign depends on the scattering: r²SCAN's for equal paths is the opposite of that for equal times, and so may be wrong. In r²SCAN its bands' parts of the mean Hall coefficient for equal paths nearly cancel, so unequal scattering could change even its sign.", "r²SCAN": 0.496, "PBEsol": 0.604, "LAK": 0.113, "HSE06": -0.18, "r²SCAN with spin–orbit coupling": -0.252}], "agreement": {"margin": 0.05, "all methods": {"on_each_member's_sign": {"agree": 2, "disagree": 1}, "on_each_pair's_order": {"agree": 2, "disagree": 1}}, "PBEsol against r²SCAN": {"on_each_member's_sign": {"agree": 3, "disagree": 0}, "on_each_pair's_order": {"agree": 2, "disagree": 0, "too_close_to_tell": 1}, "mean_difference": 0.0437, "mean_absolute_difference_as_percent_of_the_mean_size": 5.6, "mean_absolute_difference_in_changes_between_members_as_percent_of_their_mean_size": 10.4}, "LAK against r²SCAN": {"on_each_member's_sign": {"agree": 3, "disagree": 0}, "on_each_pair's_order": {"agree": 2, "disagree": 0, "too_close_to_tell": 1}, "mean_difference": -0.167, "mean_absolute_difference_as_percent_of_the_mean_size": 21.4, "mean_absolute_difference_in_changes_between_members_as_percent_of_their_mean_size": 38.7}, "HSE06 against r²SCAN": {"on_each_member's_sign": {"agree": 2, "disagree": 1}, "on_each_pair's_order": {"agree": 2, "disagree": 0, "too_close_to_tell": 1}, "mean_difference": -0.251, "mean_absolute_difference_as_percent_of_the_mean_size": 32.2, "mean_absolute_difference_in_changes_between_members_as_percent_of_their_mean_size": 72.0}, "r²SCAN with spin–orbit coupling against r²SCAN": {"on_each_member's_sign": {"agree": 2, "disagree": 1}, "on_each_pair's_order": {"agree": 2, "disagree": 0, "too_close_to_tell": 1}, "mean_difference": -0.301, "mean_absolute_difference_as_percent_of_the_mean_size": 38.7, "mean_absolute_difference_in_changes_between_members_as_percent_of_their_mean_size": 72.2}}}, {"quantity": "the mean weak-field Hall coefficient at 295 K, for equal relaxation times, in 1e-10 m³/C", "methods_and_checks": ["Plane-wave PAW DFT, on perfect crystals at zero pressure, some of which may really be disordered, or stable only at another pressure or temperature. The main method is r²SCAN. Every method takes the main one's 0 K lattice. The transport is semiclassical, and the scattering isn't calculated: all states are assumed to have equal times. The mean is a third of the Hall tensor's trace, and is negative for electrons. Our Hall coefficients missed their lab check, which was fixed beforehand for equal paths. In 15 nonmagnetic compounds at room temperature, two of them silicides and none an aluminide, the main method's differed from the measured ones by a median 59%, with one sign wrong, and 5 of 14 elements' signs were wrong too. For equal times the compounds' differed by 57%, with no sign wrong. With the phonons' own scattering they differed by 39%, with no sign wrong, in the 14 that gave a value. Most of the measurements are of films or were read off figures, and three doubtful ones were left out. Other studies of three of our worst misses, which we looked for only afterwards, differ from those used by up to tenfold and lie nearer to ours, so these figures may overstate our errors up to twofold."], "members": [{"member": "MoIr3 (P6_3/mmc)", "note": "In HSE06 the program warned of a possible lower state, with a gap or unpaired spins, though true metals can get that warning too. None was searched for. For a field along at least one axis, the Hall coefficient's sign depends on the scattering. In r²SCAN its bands' parts of the mean Hall coefficient for equal paths nearly cancel, so unequal scattering could change even its sign.", "r²SCAN": 2.74, "PBEsol": 2.68, "LAK": 2.49, "HSE06": 2.37, "r²SCAN with spin–orbit coupling": 2.41}, {"member": "MoIr (Pmma)", "note": "In HSE06 the program warned of a possible lower state, with a gap or unpaired spins, though true metals can get that warning too. None was searched for.", "r²SCAN": 2.04, "PBEsol": 2.07, "LAK": 2.0, "HSE06": 1.9, "r²SCAN with spin–orbit coupling": 1.91}, {"member": "Mo3Ir (Pm-3n)", "note": "In HSE06 the program warned of a possible lower state, with a gap or unpaired spins, though true metals can get that warning too. None was searched for. Its lattice has imaginary harmonic phonons at 295 K in r²SCAN, of up to 6.4i meV. Whether the real crystal keeps this structure wasn't calculated. In r²SCAN the program warned that its phonons hadn't converged with their meshes. The mean Hall coefficient's sign depends on the scattering: r²SCAN's for equal paths is the opposite of that for equal times, and so may be wrong. In r²SCAN its bands' parts of the mean Hall coefficient for equal paths nearly cancel, so unequal scattering could change even its sign.", "r²SCAN": -0.428, "PBEsol": -0.204, "LAK": -1.99, "HSE06": -2.41, "r²SCAN with spin–orbit coupling": -1.14}], "agreement": {"margin": 0.05, "all methods": {"on_each_member's_sign": {"agree": 3, "disagree": 0}, "on_each_pair's_order": {"agree": 3, "disagree": 0}}, "PBEsol against r²SCAN": {"on_each_member's_sign": {"agree": 3, "disagree": 0}, "on_each_pair's_order": {"agree": 3, "disagree": 0}, "mean_difference": 0.0647, "mean_absolute_difference_as_percent_of_the_mean_size": 6.0, "mean_absolute_difference_in_changes_between_members_as_percent_of_their_mean_size": 9.0}, "LAK against r²SCAN": {"on_each_member's_sign": {"agree": 3, "disagree": 0}, "on_each_pair's_order": {"agree": 3, "disagree": 0}, "mean_difference": -0.617, "mean_absolute_difference_as_percent_of_the_mean_size": 35.6, "mean_absolute_difference_in_changes_between_members_as_percent_of_their_mean_size": 48.0}, "HSE06 against r²SCAN": {"on_each_member's_sign": {"agree": 3, "disagree": 0}, "on_each_pair's_order": {"agree": 3, "disagree": 0}, "mean_difference": -0.831, "mean_absolute_difference_as_percent_of_the_mean_size": 47.8, "mean_absolute_difference_in_changes_between_members_as_percent_of_their_mean_size": 58.1}, "r²SCAN with spin–orbit coupling against r²SCAN": {"on_each_member's_sign": {"agree": 3, "disagree": 0}, "on_each_pair's_order": {"agree": 3, "disagree": 0}, "mean_difference": -0.391, "mean_absolute_difference_as_percent_of_the_mean_size": 22.5, "mean_absolute_difference_in_changes_between_members_as_percent_of_their_mean_size": 18.4}}}, {"quantity": "the mean weak-field Hall coefficient at 295 K, for the phonons' own scattering, in 1e-10 m³/C", "methods_and_checks": ["Plane-wave PAW DFT, on perfect crystals at zero pressure, some of which may really be disordered, or stable only at another pressure or temperature. The main method is r²SCAN. The linearised Boltzmann equation was solved at 295 K, at each functional's own 0 K lattice and without spin–orbit coupling, with harmonic phonons and their couplings from density-functional perturbation theory. It leaves out thermal expansion, anharmonicity, defects and all other scattering. The mean is a third of the Hall tensor's trace, and is negative for electrons. Our Hall coefficients missed their lab check, which was fixed beforehand for equal paths. In 15 nonmagnetic compounds at room temperature, two of them silicides and none an aluminide, the main method's differed from the measured ones by a median 59%, with one sign wrong, and 5 of 14 elements' signs were wrong too. For equal times the compounds' differed by 57%, with no sign wrong. With the phonons' own scattering they differed by 39%, with no sign wrong, in the 14 that gave a value. Most of the measurements are of films or were read off figures, and three doubtful ones were left out. Other studies of three of our worst misses, which we looked for only afterwards, differ from those used by up to tenfold and lie nearer to ours, so these figures may overstate our errors up to twofold."], "members": [{"member": "MoIr3 (P6_3/mmc)", "note": "In HSE06 the program warned of a possible lower state, with a gap or unpaired spins, though true metals can get that warning too. None was searched for.", "r²SCAN": 4.32}, {"member": "MoIr (Pmma)", "note": "In HSE06 the program warned of a possible lower state, with a gap or unpaired spins, though true metals can get that warning too. None was searched for. In r²SCAN the program warned that its phonons hadn't converged with their meshes.", "r²SCAN": 2.75, "PBEsol": 2.61, "RPBE": 2.8}, {"member": "Mo3Ir (Pm-3n)", "note": "In HSE06 the program warned of a possible lower state, with a gap or unpaired spins, though true metals can get that warning too. None was searched for. Its lattice has imaginary harmonic phonons at 295 K in r²SCAN, of up to 6.4i meV. Whether the real crystal keeps this structure wasn't calculated. In r²SCAN the program warned that its phonons hadn't converged with their meshes. There's no value in r²SCAN."}]}, {"quantity": "the transverse magnetoresistance at 295 K, in 10 T and for a path of 10 nm, in %", "methods_and_checks": ["Plane-wave PAW DFT, on perfect crystals at zero pressure, some of which may really be disordered, or stable only at another pressure or temperature. The main method is r²SCAN. Every method takes the main one's 0 K lattice. The transport is semiclassical, and the scattering isn't calculated: all states are assumed to have equal paths. It's a mean over three axes at right angles, and has no lab check."], "members": [{"member": "MoIr3 (P6_3/mmc)", "note": "In HSE06 the program warned of a possible lower state, with a gap or unpaired spins, though true metals can get that warning too. None was searched for.", "r²SCAN": 0.84, "PBEsol": 0.86, "LAK": 0.84, "HSE06": 0.82, "r²SCAN with spin–orbit coupling": 1.5}, {"member": "MoIr (Pmma)", "note": "In HSE06 the program warned of a possible lower state, with a gap or unpaired spins, though true metals can get that warning too. None was searched for.", "r²SCAN": 0.92, "PBEsol": 0.94, "LAK": 0.91, "HSE06": 0.85, "r²SCAN with spin–orbit coupling": 1.1}, {"member": "Mo3Ir (Pm-3n)", "note": "In HSE06 the program warned of a possible lower state, with a gap or unpaired spins, though true metals can get that warning too. None was searched for. Its lattice has imaginary harmonic phonons at 295 K in r²SCAN, of up to 6.4i meV. Whether the real crystal keeps this structure wasn't calculated. In r²SCAN the program warned that its phonons hadn't converged with their meshes.", "r²SCAN": 4.2, "PBEsol": 3.9, "LAK": 4.4, "HSE06": 4.2, "r²SCAN with spin–orbit coupling": 2.9}], "agreement": {"margin": 0.01, "all methods": {"on_each_member's_sign": {"agree": 3, "disagree": 0}, "on_each_pair's_order": {"agree": 2, "disagree": 1}}, "PBEsol against r²SCAN": {"on_each_member's_sign": {"agree": 3, "disagree": 0}, "on_each_pair's_order": {"agree": 3, "disagree": 0}, "mean_difference": -0.0867, "mean_absolute_difference_as_percent_of_the_mean_size": 5.7, "mean_absolute_difference_in_changes_between_members_as_percent_of_their_mean_size": 9.5}, "LAK against r²SCAN": {"on_each_member's_sign": {"agree": 3, "disagree": 0}, "on_each_pair's_order": {"agree": 3, "disagree": 0}, "mean_difference": 0.0633, "mean_absolute_difference_as_percent_of_the_mean_size": 3.5, "mean_absolute_difference_in_changes_between_members_as_percent_of_their_mean_size": 6.3}, "HSE06 against r²SCAN": {"on_each_member's_sign": {"agree": 3, "disagree": 0}, "on_each_pair's_order": {"agree": 3, "disagree": 0}, "mean_difference": -0.03, "mean_absolute_difference_as_percent_of_the_mean_size": 1.5, "mean_absolute_difference_in_changes_between_members_as_percent_of_their_mean_size": 2.1}, "r²SCAN with spin–orbit coupling against r²SCAN": {"on_each_member's_sign": {"agree": 3, "disagree": 0}, "on_each_pair's_order": {"agree": 2, "disagree": 1}, "mean_difference": -0.153, "mean_absolute_difference_as_percent_of_the_mean_size": 35.9, "mean_absolute_difference_in_changes_between_members_as_percent_of_their_mean_size": 58.3}}}]}